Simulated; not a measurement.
{"formula": "U2CmO6", "space_group": "Cc", "property": "orbital make-up of the electronic states", "method": {"name": "r²SCAN+U (U = 1 eV on uranium), with Löwdin's projections of the states", "program": "dft", "known_error": "We haven't tested it with a U on an f shell, and without a U another choice of orbitals often changes a share by 10 to 60% of itself, and typically moves a centre by 0.1 eV, or by 0.3 for an early metal's d and 0.7 for a metal's p."}, "notes": ["The DFT code projects the states on free atoms' orbitals, made orthogonal by Löwdin's method, and our own script averages over energy, so counts and shares are approximate.", "A shell's centre is the mean energy of the middle 80% of its filled states, over all its element's atoms, and its marks are the means around their 10% and 90% points. Its count includes its share of the bonds, so a formally empty shell has one too.", "What a shell has below the lowest energy that is counted, as in the 2s bands of N, O and F, is left out, so its count can be short.", "Energies are from the valence-band top, and states are counted down to −12 eV. A shell may have gaps between its marks, so its centre is a mean and needn't be a level. Weight in a distant band can pull a mark far out, and the centre too.", "The U lowers the filled states of the shell that it acts on and raises the empty ones, so these figures depend on its size.", "In reality the 5f states of U and Cm are much changed by spin–orbit coupling and by correlation, which are left out, so their figures are only a rough guide.", "The shares of the highest filled and the lowest empty state are means over any states that are degenerate with them. Those within 0.3 eV can differ, since a flatter band nearby can outweigh that state.", "The rest of the states lies in shells that aren't named, such as most elements' outer s, or in no orbital, as between the atoms. Most metals' empty p shells aren't projected on, so their neighbours' counts and shares take in part of that weight.", "The d shells of U and Cm are wide enough to take in part of the neighbours' states, so their weight in the filled states can be too high.", "The remaining notes are on the crystal's structure and ground state.", "Nearly all the compounds of Cm from which the hull is built are copies of like elements' compounds, so a missing competing phase is likelier than usual.", "The ground state's moments on uranium are the spins alone, without the orbital moments that spin–orbit coupling brings. The real moments on uranium, and their order, may be quite different, or they may vanish.", "In our tests on UO₂, CeO₂ and CeF₃, the gap in r²SCAN+U was about 1 to 3 eV too narrow (against the measured gaps in Chen and Kaltsoyannis, J. Phys. Chem. C 126, 11426, 2022; Lukens et al., Chemical Science, 2023; and Itoh et al., Journal of Luminescence, 2009).", "With spin–orbit coupling a gap in r²SCAN+U is usually too narrow, so it needn't be nearer the real one than the gap without.", "r²SCAN+U can choose the wrong magnetic order, or give one to a crystal that really has none.", "With a U, an order of the f orbitals can distort a crystal far more than it really does."], "caution": "The crystal's structure or ground state is in some doubt; see the notes after the results.", "structure": {"cell": {"a": 19.622, "b": 3.907, "c": 6.81, "beta": 109.95}, "sites": [["U", "4a", 0, 0.2378, 0], ["U", "4a", 0.167, 0.2525, 0.5003], ["Cm", "4a", 0.3343, 0.2555, 0.0006], ["O", "4a", 0.05, 0.2688, 0.3832], ["O", "4a", 0.1291, 0.2217, 0.1294], ["O", "4a", 0.1979, 0.2763, 0.8657], ["O", "4a", 0.2801, 0.2385, 0.6144], ["O", "4a", 0.3792, 0.243, 0.3774], ["O", "4a", 0.4668, 0.2658, 0.1318]], "relaxed_in": "r²SCAN+U (U = 1 eV on uranium)", "starting_structure": "a guess, made by putting other elements into another crystal's structure, with its cell estimated from like compounds, by learned potentials and a fit to DFT's volumes"}, "values": {"filled_shells": {"U 6d": {"electrons_per_atom": 1.4, "centre_eV": -5.42, "lower_mark_eV": -6.5, "upper_mark_eV": -3.7}, "U 5f": {"electrons_per_atom": 2.6, "centre_eV": -2.09, "lower_mark_eV": -4.8, "upper_mark_eV": -0.3}, "Cm 6d": {"electrons_per_atom": 1.1, "centre_eV": -4.72, "lower_mark_eV": -6.0, "upper_mark_eV": -3.2}, "Cm 5f": {"electrons_per_atom": 7.1, "centre_eV": -2.25, "lower_mark_eV": -3.7, "upper_mark_eV": -1.5}, "O 2p": {"electrons_per_atom": 4.7, "centre_eV": -4.31, "lower_mark_eV": -6.0, "upper_mark_eV": -2.8}}, "shares_within_0.3_eV_of_the_valence_band_top_percent": {"U 5f": 88, "O 2p": 9, "U 6d": 1, "Cm 5f": 1, "the rest": 1}, "shares_within_0.3_eV_of_the_conduction_band_bottom_percent": {"U 5f": 88, "O 2p": 8, "U 6d": 1, "Cm 6d": 1, "the rest": 2}, "shares_of_the_highest_filled_state_percent": {"U 5f": 83, "O 2p": 14, "U 6d": 1, "Cm 5f": 1, "the rest": 1}, "shares_of_the_lowest_empty_state_percent": {"U 5f": 90, "O 2p": 6, "U 6d": 1, "Cm 6d": 1, "the rest": 1}, "other_spins_edge_below_the_valence_band_top_eV": 2.6, "other_spins_edge_above_the_conduction_band_bottom_eV": 0.39, "top_and_bottom_have_opposite_spins": false}, "ground_state": {"method": "r²SCAN+U", "program": "dft", "energy_above_hull_meV_per_atom": 11, "magnetic_order": "ferromagnetic", "kind_of_order_is_decided_in_this_method": false}, "notes_on_the_results": {"notes": ["The remaining notes are on the crystal's structure and ground state.", "The crystal's relaxation began in space group P-3m1 with 9 atoms in the primitive cell, and didn't keep that symmetry.", "The magnetic order is undecided, since an order that lay near or below parallel spins in rougher runs has no final run on this structure.", "The electrons with a U may settle in several states, and this is the lowest that a search found in this cell."]}, "run_times": {"this_property": ["r²SCAN+U single point with density of states (36 atoms, 80 k-points, 432-point k-mesh for the density of states, spin-polarised): 40 min on 16 vCPUs (Intel Xeon)."]}}